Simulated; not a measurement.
{"formula": "MnSO3·3H2O", "space_group": "P2_12_12_1", "property": "magnetic ordering temperature, exchange couplings and magnons", "method": {"name": "r²SCAN+U+rVV10 (U = 1.7 eV on Mn) fit to collinear orders' energies, with a classical Monte Carlo", "program": "The DFT code and UppASD 6.0.2", "known_error": "On oxides and fluorides with a U it was mostly too low, and came within a quarter of the measured ordering temperature for 7 of 9 in our first test but only 1 of 11 in a second, where it gave 0.1 to 2 times the measured one, and it was far too high for a ferromagnetic iodide."}, "notes": ["These values belong to the calculated collinear order, which may well not be the real one, and another order would have others.", "The couplings are from the energies of collinear orders, with the relaxed crystal held. 15 runs were made, in cells of up to 112 atoms. The k-meshes have 12 to 24 points.", "The model leaves out anisotropy, which can hold a collinear order against a small gain.", "The Curie–Weiss temperature is much rougher than an ordering temperature, and can have the wrong sign where couplings compete.", "A coupling's neighbours are the number of such pairs that an atom of its first site has, on average.", "With the same couplings, quantum spins S would have mean-field and Curie–Weiss temperatures (S + 1)/S times as large as these classical ones.", "With a U the couplings and magnons may still be too strong. Classical spins order too low, which can hide that in the temperature.", "The remaining notes are on the crystal's structure and ground state.", "In our tests on oxides of divalent Mn or Ni, the gap in r²SCAN with a U was mostly too narrow, by up to 1.8 eV.", "r²SCAN+U+rVV10 can choose the wrong magnetic order, or give one to a crystal that really has none."], "caution": "Some of these results are doubtful; see the notes after them.", "structure": {"cell": {"a": 5.587, "b": 9.466, "c": 9.603}, "sites": [["Mn", "4a", 0.2441, 0.1861, 0.2729], ["H", "4a", -0.0001, 0.7441, 0.5386], ["H", "4a", 0.0111, 0.6031, 0.6259], ["H", "4a", 0.0245, 0.4032, 0.1339], ["H", "4a", 0.1707, 0.972, 0.0659], ["H", "4a", 0.0628, 0.0382, 0.6167], ["H", "4a", 0.1803, 0.7914, 0.3476], ["S", "4a", 0.2393, 0.3421, 0.5615], ["O", "4a", -0.0107, 0.7069, 0.6348], ["O", "4a", 0.0073, 0.7996, 0.3666], ["O", "4a", 0.0106, 0.427, 0.599], ["O", "4a", 0.0566, 0.5778, 0.1342], ["O", "4a", 0.2152, 0.9895, 0.6325], ["O", "4a", 0.2242, 0.6286, 0.9057]], "relaxed_in": "r²SCAN+U+rVV10 (U = 1.7 eV on Mn)", "starting_structure": "a measured one from the Crystallography Open Database"}, "values": {"neel_temperature_K": null, "mean_field_temperature_K": null, "curie_weiss_temperature_K": -9.1, "model_keeps_the_order": false, "magnon_bandwidth_meV": null, "mean_spins_with_what_they_induce_μB": {"Mn": 5.0}, "chief_couplings": [{"pair": "Mn–Mn", "distance_Å": 5.32, "neighbours": 2, "spins": "half opposed", "J_meV": -0.77}, {"pair": "Mn–Mn", "distance_Å": 5.48, "neighbours": 2, "spins": "half opposed", "J_meV": 0.02}, {"pair": "Mn–Mn", "distance_Å": 5.55, "neighbours": 2, "spins": "half opposed", "J_meV": -0.01}, {"pair": "Mn–Mn", "distance_Å": 5.59, "neighbours": 2, "spins": "opposed", "J_meV": -0.48}, {"pair": "Mn–Mn", "distance_Å": 5.96, "neighbours": 2, "spins": "parallel", "J_meV": 0.03}, {"pair": "Mn–Mn", "distance_Å": 6.06, "neighbours": 2, "spins": "half opposed", "J_meV": 0.03}, {"pair": "Mn–Mn", "distance_Å": 7.64, "neighbours": 2, "spins": "opposed", "J_meV": -0.01}]}, "ground_state": {"method": "r²SCAN+U+rVV10", "program": "dft", "energy_above_hull_meV_per_atom": 30, "magnetic_order": "antiferromagnetic"}, "notes_on_the_results": {"notes": ["They are fitted to E = −Σ J e·e over pairs of unit vectors, so a positive J favours parallel spins. There are 7 couplings, out to 7.6 Å, which take in those of longer bonds. The fit misses the energies by 0.01 meV per spin, where those energies span 1.8 meV per spin.", "All of one atom's couplings add up to: Mn +1.03 meV. In such a sum each counts as positive where it favours this order. In the model, parallel spins lie 1.7 meV per spin above this order, with the structure held.", "Cooled in UppASD, the model ends in a spiral or canted state, 0.14 meV per spin below this order. That gain is 21.7% of the cooled state's energy. In that state the Mn–Mn pairs at 5.32 Å that are parallel in this order have a mean cosine of −0.38, and the Mn–Mn pairs at 5.32 Å that are opposed in this order have a mean cosine of −0.38.", "In a classical Monte Carlo (UppASD) the cooled state orders at 0.99 K, against 5.0 K in mean field. Since that state isn't the collinear order that was calculated, neither of its temperatures is given as a value. Many other orders have almost the same energy, and the order in which the simulated sample began may only be frozen in, so the Monte Carlo's figure is an upper bound."]}, "run_times": {"this_property": ["r²SCAN+U+rVV10 single point, 15 runs (spin-polarised): from 15 s (56 atoms, 24 k-points) to 35 s (112 atoms, 16 k-points) on 16 vCPUs (AMD EPYC), summing to 6.4 min.", "UppASD, classical Heisenberg Monte Carlo temperature scan with the model's ground state (8 spins and 56 couplings per cell, supercells of some thousands of spins): 27 s on 16 vCPUs (Intel Xeon).", "Together these used 1.8 vCPU-hours."]}}